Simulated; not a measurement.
{"material": "amorphous SiO₂/largely crystalline HfO₂ with an oxide layer of 50% Ba and 50% Tl, at 10.9×10¹⁴ cations/cm²", "family": "thinner and thicker dipole layers between amorphous silica and largely crystalline hafnia", "design": {"dopant": "Tl", "codopant": "Ba", "share": 50, "cations": 12}, "added_cations_1e14_per_cm2": {"Ba": 5.44, "Tl": 5.44}, "method": "Learned potentials made this structure. NEP89 quenched the two films, and PET-MAD relaxed them, and then, with every mass set to 25 u, melted the middle of the stack at 5000 K, held it at 3200 K for 4.5 ps, cooled it to 1400 K in 9 ps and then to 100 K, and relaxed it. r²SCAN at 500 eV (PAW, Γ point, dipole correction) then relaxed it for up to 12 steps, towards 0.12 eV/Å. Atoms tagged 0 stayed where the potentials put them, and those tagged 2 moved as one body. The undoped stacks' and crystalline oxides' values were calculated beforehand in the DFT code, with the same PAW files. A threshold shift is the vacuum step of a blank, which is the same stack with a layer of HfO₂, less this stack's. The blank's layer has as many cations as this one. What HSE06 adds to the blank is taken from a blank with eight. No cell was tested for whether bonds still join the silica to the hafnia.", "check_against_measurements": "At this dose the method failed its check. With La, Al and Y, mean shifts from the blank were 0.37 V off, where predicting no shift gives 0.29, though the three came out in the measured order. From the stack with no layer, which wasn't the check's zero, they were 0.20 V off. The measured values were interpolated or scaled from other doses, and the other elements and quantities are unchecked at this one. No measured shift was compared for Ba. No measured shift was compared for Tl.", "limits": "There is no silicon channel, gate metal or fixed charge, and the layer was put at the interface by hand. The potentials have no explicit long-range electrostatics. PET-MAD's energies favour large dipoles more than r²SCAN's do, so it probably exaggerates differences between layers. The slab's free faces can set its gap. The melt's height is fixed by an assumed volume for each oxide, which the added thickness mostly repeats.", "note": "This is one small glass. Its step scatters from glass to glass by 0.6 to 1.2 V, depending on the layer, so only the mean of many is a prediction. A state's shares are as the DFT code divides it among the atoms, and another division would give other shares.", "zero_of_the_shifts": "The blank only adds HfO₂ to HfO₂, which should shift nothing, yet its vacuum step lies 0.41 ± 0.05 V from that of the stack with no layer, for an unknown cause. So the zero of these shifts is unsure by about that much, and those from the blank were mostly more negative than the measured ones.", "threshold_shift_of_all_cells_V": {"mean": -1.543, "standard_error": 0.081, "cells": 124, "mean_from_the_stack_with_no_layer": -1.138}, "r2SCAN": {"vacuum_step_hafnia_less_silica_eV": 0.933, "slab_gap_eV": 2.509, "highest_filled_state_shares": {"O": 0.61, "Si": 0.0, "Hf": 0.03, "Tl": 0.32, "Ba": 0.03}, "lowest_empty_state_shares": {"O": 0.35, "Si": 0.04, "Hf": 0.05, "Tl": 0.52, "Ba": 0.04}, "threshold_shift_V": -2.018, "largest_force_left_eV_per_angstrom": 0.116, "dopants": {"Ba": {"effective_coordination_number": 4.89, "oxygen_bond_angstrom": 2.649, "share_of_its_oxygens_on_Si": 0.54, "share_of_its_oxygens_on_Hf": 0.46}, "Tl": {"effective_coordination_number": 3.13, "oxygen_bond_angstrom": 2.584, "share_of_its_oxygens_on_Si": 0.43, "share_of_its_oxygens_on_Hf": 0.62}}, "Si_O_Si_bridges": 43, "oxygens_on_one_Si": 10, "O_O_bonds": 0}, "structure_from_the_learned_potentials": {"cell_angstrom": [10.5, 10.5, 31.0], "elements": "O O O Si O O Si O O Si Si Si O O Si Si O Si O Si O Si Si Si O O Si O Si O O O Si Si O O Si O O Si O O Si O O O O O O O O O O Si O Si Si O O Si O O O O O O O O Si O O O O O O O Hf Hf Hf Hf Hf Hf O Hf O Hf O O O O Hf O Hf O O O Hf O O Hf O O O O O O Hf Hf O O O O Hf Hf O O O O O O O O O O Hf O O O O O Hf Hf Hf Hf O Hf O Hf O O O O O Hf Tl Ba Ba O O O Ba O Tl O Ba O Tl O Ba O O Tl Ba Tl Tl", "tags": "100100001000001110111101111100100010100001000010111100110001100001110101211222212111111212221122221122111111212121212111212221212211222212121221111111111111111111111", "positions_angstrom": [[10.02, 4.238, 11.925], [1.394, 6.51, 7.586], [8.62, 4.161, 5.328], [0.428, 7.654, 11.21], [8.257, 10.079, 8.868], [5.277, 7.773, 5.8], [3.845, 8.242, 6.368], [9.301, 0.424, 6.766], [5.702, 8.717, 9.933], [4.896, 7.31, 9.079], [1.675, 0.043, 8.954], [8.517, 4.153, 8.456], [9.757, 8.275, 7.5], [2.667, 0.768, 7.917], [7.309, 9.294, 10.09], [6.959, 1.673, 11.13], [7.751, 5.637, 12.178], [6.628, 7.547, 6.654], [1.998, 7.257, 11.377], [4.414, 2.499, 11.83], [4.116, 2.48, 10.184], [8.296, 7.19, 12.309], [4.367, 3.67, 6.371], [1.537, 10.297, 11.934], [3.792, 4.509, 14.662], [7.876, 2.826, 11.788], [8.528, 4.358, 11.486], [4.278, 6.5, 12.773], [2.022, 5.938, 6.203], [6.277, 7.185, 8.221], [8.007, 8.073, 10.904], [3.202, 4.806, 6.236], [3.911, 0.792, 6.906], [8.727, 9.536, 7.418], [6.567, 2.25, 9.66], [3.847, 7.892, 7.972], [7.81, 1.66, 16.763], [3.892, 2.138, 5.948], [4.679, 3.568, 7.96], [0.535, 7.675, 8.306], [0.061, 2.708, 6.497], [5.63, 1.429, 12.059], [7.195, 4.681, 5.999], [7.486, 8.92, 6.586], [1.434, 8.998, 8.55], [0.747, 5.16, 5.486], [7.332, 7.524, 18.492], [3.81, 9.864, 6.125], [0.032, 7.118, 9.733], [7.412, 0.101, 11.109], [7.71, 7.925, 13.584], [3.157, 2.19, 12.712], [7.202, 4.192, 7.536], [10.064, 4.243, 6.148], [9.947, 7.07, 12.342], [3.265, 6.328, 11.478], [5.148, 2.332, 8.889], [7.341, 6.294, 5.937], [0.371, 0.977, 8.753], [4.038, 4.83, 13.158], [2.2, 0.274, 10.453], [2.702, 7.331, 5.614], [9.688, 4.899, 7.599], [8.979, 2.593, 8.573], [5.714, 4.137, 5.521], [0.38, 9.246, 11.351], [5.123, 3.914, 12.343], [8.28, 4.724, 9.906], [9.943, 1.676, 7.621], [4.18, 6.344, 10.112], [5.21, 1.019, 7.902], [2.659, 9.591, 12.804], [9.934, 0.848, 25.672], [10.188, 9.809, 21.966], [6.09, 7.154, 21.094], [1.185, 3.241, 23.656], [2.937, 4.658, 24.137], [1.184, 1.995, 25.244], [8.19, 7.24, 25.247], [8.144, 3.382, 21.479], [6.437, 4.659, 24.136], [5.826, 2.968, 19.127], [3.21, 10.115, 22.02], [4.822, 0.947, 21.542], [0.748, 2.425, 17.624], [0.445, 0.256, 17.355], [4.26, 2.307, 20.174], [8.196, 8.489, 23.664], [0.398, 8.835, 16.857], [1.186, 5.768, 23.856], [9.937, 9.904, 24.15], [1.188, 8.49, 23.664], [1.058, 0.051, 20.6], [4.168, 2.977, 17.745], [9.94, 8.536, 25.626], [2.936, 8.538, 25.62], [8.186, 1.993, 25.242], [2.934, 3.291, 25.612], [10.132, 0.18, 19.284], [2.499, 2.366, 18.875], [9.935, 3.289, 25.617], [4.685, 0.52, 23.853], [0.983, 5.964, 20.963], [3.529, 7.016, 21.179], [5.177, 4.896, 19.525], [3.008, 4.445, 22.012], [4.666, 5.41, 21.355], [9.91, 3.716, 18.501], [4.688, 5.772, 23.849], [8.932, 0.481, 16.696], [6.434, 3.289, 25.608], [9.755, 2.843, 20.359], [2.934, 9.906, 24.146], [0.332, 7.657, 21.676], [2.941, 6.095, 25.665], [6.196, 10.009, 22.132], [8.188, 0.516, 23.858], [6.692, 1.996, 20.883], [1.775, 1.967, 20.847], [9.761, 4.526, 22.125], [2.936, 0.85, 25.668], [9.031, 7.354, 20.852], [1.184, 0.518, 23.859], [4.683, 3.246, 23.653], [6.435, 9.907, 24.145], [4.889, 10.035, 20.102], [6.438, 6.096, 25.664], [1.364, 8.572, 20.332], [8.192, 3.241, 23.656], [8.188, 5.769, 23.853], [7.582, 6.368, 19.984], [4.661, 8.562, 21.488], [4.684, 1.996, 25.238], [4.689, 7.242, 25.243], [9.936, 6.094, 25.669], [9.937, 4.656, 24.141], [1.486, 4.069, 19.346], [1.188, 7.241, 25.248], [6.538, 4.656, 22.0], [6.439, 8.538, 25.617], [9.855, 5.613, 18.058], [4.687, 8.494, 23.661], [6.433, 0.849, 25.666], [1.088, 3.937, 21.352], [9.033, 0.066, 13.812], [1.243, 2.913, 10.9], [8.884, 7.467, 16.527], [4.66, 9.647, 15.369], [2.796, 4.846, 11.96], [2.143, 0.399, 18.689], [7.965, 9.887, 20.224], [8.547, 3.087, 17.127], [0.924, 2.536, 14.591], [7.094, 1.879, 15.312], [4.341, 1.684, 15.389], [0.63, 0.98, 12.536], [1.654, 6.643, 18.706], [7.744, 4.283, 19.615], [5.348, 9.18, 13.084], [1.652, 0.614, 15.731], [6.679, 1.497, 17.954], [4.981, 8.93, 17.686], [2.299, 8.723, 15.168], [8.042, 4.025, 14.807], [4.302, 5.432, 17.043]]}, "structure_after_r2SCAN": {"cell_angstrom": [10.5, 10.5, 31.0], "elements": "O O O Si O O Si O O Si Si Si O O Si Si O Si O Si O Si Si Si O O Si O Si O O O Si Si O O Si O O Si O O Si O O O O O O O O O O Si O Si Si O O Si O O O O O O O O Si O O O O O O O Hf Hf Hf Hf Hf Hf O Hf O Hf O O O O Hf O Hf O O O Hf O O Hf O O O O O O Hf Hf O O O O Hf Hf O O O O O O O O O O Hf O O O O O Hf Hf Hf Hf O Hf O Hf O O O O O Hf Tl Ba Ba O O O Ba O Tl O Ba O Tl O Ba O O Tl Ba Tl Tl", "tags": "100100001000001110111101111100100010100001000010111100110001100001110101211222212111111212221122221122111111212121212111212221212211222212121221111111111111111111111", "positions_angstrom": [[10.037, 4.325, 11.868], [1.394, 6.51, 7.586], [8.62, 4.161, 5.328], [0.37, 7.69, 11.189], [8.257, 10.079, 8.868], [5.277, 7.773, 5.8], [3.845, 8.242, 6.368], [9.301, 0.424, 6.766], [5.678, 8.723, 9.916], [4.896, 7.31, 9.079], [1.675, 0.043, 8.954], [8.517, 4.153, 8.456], [9.757, 8.275, 7.5], [2.667, 0.768, 7.917], [7.285, 9.312, 10.095], [6.961, 1.7, 11.126], [7.739, 5.656, 12.184], [6.628, 7.547, 6.654], [1.957, 7.33, 11.33], [4.393, 2.508, 11.797], [4.098, 2.456, 10.15], [8.236, 7.236, 12.29], [4.367, 3.67, 6.371], [1.432, 10.332, 11.891], [3.739, 4.494, 14.56], [7.889, 2.853, 11.765], [8.529, 4.387, 11.484], [4.22, 6.518, 12.724], [2.022, 5.938, 6.203], [6.277, 7.185, 8.221], [7.989, 8.065, 10.852], [3.202, 4.806, 6.236], [3.911, 0.792, 6.906], [8.727, 9.536, 7.418], [6.568, 2.273, 9.648], [3.847, 7.892, 7.972], [7.265, 2.279, 16.508], [3.892, 2.138, 5.948], [4.679, 3.568, 7.96], [0.535, 7.675, 8.306], [0.061, 2.708, 6.497], [5.623, 1.468, 12.033], [7.195, 4.681, 5.999], [7.486, 8.92, 6.586], [1.434, 8.998, 8.55], [0.747, 5.16, 5.486], [6.562, 8.055, 18.232], [3.81, 9.864, 6.125], [0.015, 7.094, 9.715], [7.389, 0.123, 11.086], [7.575, 7.98, 13.519], [3.126, 2.216, 12.658], [7.202, 4.192, 7.536], [10.064, 4.243, 6.148], [9.895, 7.141, 12.345], [3.201, 6.38, 11.439], [5.148, 2.332, 8.889], [7.341, 6.294, 5.937], [0.371, 0.977, 8.753], [3.959, 4.847, 13.062], [2.209, 0.254, 10.445], [2.702, 7.331, 5.614], [9.688, 4.899, 7.599], [8.979, 2.593, 8.573], [5.714, 4.137, 5.521], [0.302, 9.285, 11.243], [5.061, 3.967, 12.229], [8.254, 4.74, 9.894], [9.943, 1.676, 7.621], [4.131, 6.355, 10.08], [5.21, 1.019, 7.902], [2.47, 9.613, 12.85], [9.229, 1.409, 25.417], [9.474, 10.378, 21.732], [5.404, 7.714, 20.839], [0.479, 3.802, 23.401], [2.232, 5.22, 23.883], [0.479, 2.557, 24.989], [7.485, 7.802, 24.992], [7.457, 3.937, 21.248], [5.731, 5.221, 23.882], [5.19, 3.556, 18.943], [2.503, 10.685, 21.752], [4.151, 1.521, 21.315], [0.158, 2.971, 17.368], [-0.164, 0.776, 17.212], [3.599, 2.956, 20.027], [7.491, 9.051, 23.41], [-0.268, 9.369, 16.681], [0.481, 6.33, 23.602], [9.232, 10.466, 23.895], [0.483, 9.051, 23.409], [0.414, 0.611, 20.456], [3.527, 3.468, 17.562], [9.235, 9.098, 25.372], [2.231, 9.1, 25.365], [7.48, 2.555, 24.987], [2.229, 3.852, 25.358], [9.506, 0.755, 19.1], [1.858, 2.914, 18.73], [9.23, 3.851, 25.363], [3.98, 1.081, 23.599], [0.275, 6.544, 20.733], [2.846, 7.591, 20.904], [4.5, 5.504, 19.236], [2.304, 5.039, 21.761], [3.965, 5.986, 21.085], [9.264, 4.28, 18.281], [3.982, 6.334, 23.594], [8.362, 1.082, 16.511], [5.728, 3.851, 25.353], [9.063, 3.399, 20.113], [2.229, 10.468, 23.892], [-0.417, 8.22, 21.452], [2.236, 6.657, 25.411], [5.506, 10.559, 21.88], [7.483, 1.078, 23.603], [6.017, 2.533, 20.668], [1.101, 2.548, 20.657], [9.047, 5.101, 21.868], [2.23, 1.411, 25.414], [8.317, 7.948, 20.545], [0.478, 1.079, 23.604], [3.978, 3.808, 23.399], [5.73, 10.469, 23.891], [4.222, 10.641, 19.839], [5.732, 6.658, 25.41], [0.655, 9.13, 20.137], [7.486, 3.802, 23.401], [7.483, 6.331, 23.599], [6.884, 6.9, 19.727], [3.976, 9.137, 21.224], [3.979, 2.557, 24.983], [3.984, 7.804, 24.989], [9.231, 6.656, 25.415], [9.232, 5.217, 23.887], [0.801, 4.619, 19.112], [0.482, 7.803, 24.994], [5.846, 5.217, 21.716], [5.733, 9.1, 25.363], [9.093, 6.187, 17.98], [3.982, 9.056, 23.407], [5.728, 1.411, 25.412], [0.393, 4.526, 21.133], [9.076, 0.484, 13.805], [1.218, 2.92, 10.899], [8.241, 7.968, 16.338], [4.323, 9.767, 15.418], [2.714, 4.895, 11.892], [1.518, 0.95, 18.532], [7.29, 10.486, 19.973], [8.047, 3.706, 16.746], [0.546, 3.251, 14.837], [6.472, 2.407, 15.096], [3.878, 1.844, 15.439], [0.533, 1.048, 12.401], [0.997, 7.236, 18.564], [7.027, 4.788, 19.346], [5.141, 9.301, 13.214], [1.103, 1.037, 15.58], [6.153, 2.202, 17.732], [4.243, 8.982, 17.75], [1.815, 9.09, 15.259], [6.688, 4.77, 14.854], [3.428, 5.789, 16.816]]}, "run_times": ["melt and quench of 2 cells with the learned potential PET-MAD, 64 runs (165 atoms): 3,746 to 5,618 s each on 4 vCPUs (AMD EPYC).", "r²SCAN relaxation, 124 runs (165 atoms): 135 to 843 s each on 16 vCPUs (AMD EPYC, Intel Xeon).", "HSE06 single point, 4 runs (165 atoms): 507 to 550 s each on 16 vCPUs (AMD EPYC)."]}